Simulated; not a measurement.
{"step": "SiCl3N(C(CH3)(NCH(CH3)2))(CH(CH3)2)* → iPr-amd* + SiCl3*", "abbreviations": {"iPr-amd": "N,N'-diisopropylacetamidinate, C8H17N2"}, "face": "CoSi₂(111)", "about": "Part of a network of reactions for the thermal atomic layer deposition of CoSi2 on itself. In rev-vdW-DF2 it had the lowest surface energy of 18 endings of 9 low-index faces that aren't polar, each in its smallest cell, at chemical potentials midway between those of the film's equilibria with its two neighbouring solids. In rev-vdW-DF2's tests of this slab with Cl, CO and an adatom, a finer k-mesh than the energies' moved an energy of adsorption by up to 0.02 eV (1.6%), a wider cell (where the site was the same) by 0.01 eV (1.2%), and more held layers by 0.09 eV (7.5%), where the percentages are of those energies' mean size.", "method": "Plane-wave PAW DFT in our DFT code. rev-vdW-DF2 made the structures and vibrations, from starts that learned potentials proposed, and r²SCAN+rVV10, optB88-vdW and RPBE are single points on those structures. optB88-vdW is close kin to rev-vdW-DF2, so their agreement shows little, and RPBE has no dispersion, so it binds large fragments too weakly. A star marks what is adsorbed. Each fragment is alone in its cell on a clean face, where a film that grows is crowded and rough. Energies are electronic, with no zero-point energy unless they say so. The slab is Co48Si96, with its lowest 72 atoms held, in a cell of 1.49 nm² by 30 Å, with a dipole correction. Its k-mesh is 2×2 shifted for structures and 3×3 shifted for energies, which are extrapolated from a Gaussian smearing of 0.2 eV. Each energy had a search for lower electronic states. rev-vdW-DF2's also tested for a magnet, and the other methods have spin only where it found one. Wavenumbers are with the slab held still, so by the reduced mass the stretch of a bond to one of its atoms is too low, by up to about half where that atom is much the lighter. Reactants and products are each at their lowest found, and apart, from runs that aren't among those timed here. For a metal complex that any cycle doses, a whole silane, H2, O2, O3 and N2O, that is only among the forms in which it lands from the gas. Free molecules and solids were relaxed in rev-vdW-DF2 too, in cells and meshes of their own, and each method has one cutoff for them and the slab. Atoms count as bonded within 1.22 times the sum of their covalent radii plus 0.1 Å, and hollows of different stacking aren't told apart.", "search": "The learned potential PET-MAD began 36 scans and 80 guesses with the bonds half made, and refined the lowest. Another learned potential climbed from 32 copies of the lowest tops. DFT tried 3 of the lowest paths, and a lower one may exist. Moves between sites and conformers are taken to be faster than the step. One calculator jumped between all these structures, which is the likely cause of any warning on its trajectory's energy.", "known_errors": ["Against 15 barriers of small molecules on Ru, Rh, Ir and NiAl, derived from measurements (three are those of functionals that match molecular beams, one of them RPBE), the mean absolute error was 0.41 eV (46% of the mean size) in rev-vdW-DF2, 0.50 (55%) in r²SCAN+rVV10, 0.35 (39%) in optB88-vdW and 0.16 (18%) in RPBE. On average rev-vdW-DF2 put the 7 from the gas 0.56 eV (77%) too low, the 5 splittings on the surface 0.29 eV (31%) too low and the 3 recombinations 0.28 eV (22%) too high. In rev-vdW-DF2, 29 differences between them of over 0.2 eV (0.87 on average) were 58% off, and 86% had the right sign. So rev-vdW-DF2 missed our pass mark (0.2 eV and 25%, with differences under 50% off and 85% right in sign). RPBE met it. Trends between faces are barely tested. No measured case had a halogen, a precursor or a large ligand, or was on Mo or a silicide.", "A random 162 steps were searched again on PET-MAD alone, about three times as hard and from another seed. In rev-vdW-DF2 its top was over 0.1 eV lower (about 14% of a typical barrier) in 24, and that much higher in 11. Only 10 of the lower ones were converged saddles that lead to the products, and those were at most 0.5 eV lower.", "As a test of the program alone, VASP made r²SCAN+rVV10 single points on the same structures for 1099 steps of smaller fragments without spin. Its barriers differed from our DFT code's by a mean 0.004 eV (0.6% of their mean size), and by at most 0.03."], "outcome": "The top is a saddle that was converged on DFT's forces, with a negative curvature along its mode. DFT relaxations from its two sides gave the structures before and after it. Those could stop at 0.05 eV/Å, so either may be a shelf and no true minimum.", "in_rev-vdW-DF2": {"apart": {"SiCl3N(C(CH3)(NCH(CH3)2))(CH(CH3)2)*": "no bond to the slab", "iPr-amd*": "N to 1 Si; N to 1 Co and 1 Si", "SiCl3*": "Si to 1 Co"}, "along_the_path": {"before": {"parting_N17–Si28_Å": 1.72, "bonded": "no bond to the slab"}, "top": {"eV_against_the_top_on_the_structures_mesh": 0.0, "parting_N17–Si28_Å": 2.08, "bonded": "N to 1 Si; Si to 1 Si"}, "after": {"eV_against_the_top_on_the_structures_mesh": -3.21, "parting_N17–Si28_Å": 5.45, "bonded": "N to 1 Si; N to 1 Co and 1 Si; Si to 1 Si"}}, "at_the_top": {"bonds_to_the_slab_Å": {"N17–Si(s)": [2.22], "Si28–Si(s)": [2.54]}, "own_bonds_Å": {"C1–C5": 1.5, "C5–N6": 1.27, "N6–C7": 1.46, "C7–C9": 1.53, "C7–C13": 1.53, "C5–N17": 1.47, "N17–C18": 1.57, "C18–C20": 1.52, "C18–C24": 1.53, "N17–Si28": 2.08, "Si28–Cl29": 2.12, "Si28–Cl30": 2.22, "Si28–Cl31": 2.16}, "bader_charge_e": -0.57, "bader_charges_e": {"C1": -0.01, "C5": 0.95, "N6": -1.11, "C7": 0.35, "C9": 0.02, "C13": 0.03, "N17": -1.25, "C18": 0.25, "C20": 0.0, "C24": 0.04, "Si28": 2.16, "Cl29": -0.73, "Cl30": -0.69, "Cl31": -0.71}, "work_function_eV": {"clean": 5.15, "with_it": 5.05}, "largest_move_of_a_slab_atom_Å": 0.5, "wavenumbers_cm-1": "46i 23 43 45 62 70 77 92 101 110 122 137 144 151 169 190 197 208 222 239 248 256 274 286 311 316 328 337 368 398 403 433 446 461 489 529 556 640 686 784 850 890 896 917 921 926 927 983 1009 1076 1090 1103 1119 1142 1152 1167 1258 1283 1302 1335 1339 1347 1362 1368 1385 1403 1419 1422 1425 1428 1431 1437 1446 1453 1456 1627 2813 2914 2933 2936 2955 2955 2984 2990 2997 3004 3011 3014 3020 3023 3032 3038 3071"}}, "notes": ["SiCl3N(C(CH3)(NCH(CH3)2))(CH(CH3)2)* is taken as it lands from the gas, with no full bond from its Si to the slab. A form with one may be much lower, and may be the one in which it lands on another face.", "Whatever has over nine atoms other than H is in a wider cell than the rest. Each energy is taken against its own cell's clean slab.", "In RPBE the reactant lies above the free molecule at this structure, so that method's rates here mean little."], "run_times": ["a search for a fragment's poses with the learned potential PET-MAD (175 atoms): 1,629 s on 16 vCPUs (AMD EPYC).", "a search for a step's saddles with the learned potential PET-MAD (175 atoms): 7,622 s on 16 vCPUs (AMD EPYC).", "rev-vdW-DF2 search for a saddle and its ends in our DFT code, with the learned potential PET-MAD choosing the steps, 2 runs (175 atoms): 3,713 to 16,768 s each on 16 vCPUs (Intel Xeon).", "rev-vdW-DF2 relaxation of a slab in our DFT code (144 atoms): 66 s on 16 vCPUs (AMD EPYC).", "rev-vdW-DF2 single point on a slab in our DFT code, with a search for lower electronic states, 3 runs (144 to 175 atoms): 41 to 3,389 s each on 16 vCPUs (AMD EPYC, Intel Xeon).", "r²SCAN+rVV10 single point on a slab in our DFT code, with a search for lower electronic states, 2 runs (144 to 175 atoms): 256 to 532 s each on 16 vCPUs (AMD EPYC).", "optB88-vdW single point on a slab in our DFT code, with a search for lower electronic states, 2 runs (144 to 175 atoms): 76 to 358 s each on 16 vCPUs (AMD EPYC, Intel Xeon).", "RPBE single point on a slab in our DFT code, with a search for lower electronic states, 2 runs (144 to 175 atoms): 65 to 105 s each on 16 vCPUs (AMD EPYC).", "searches for saddles and their ends with a learned potential, and not DFT (175 atoms): 43 s on one shared H100.", "rev-vdW-DF2 relaxation of a held top in our DFT code, with the learned potential PET-MAD choosing the steps (175 atoms): 168 s on 16 vCPUs (AMD EPYC).", "rev-vdW-DF2 force constants of an adsorbate by finite differences in our DFT code, 6 runs (175 atoms): 879 to 1,588 s each on 16 vCPUs (AMD EPYC, Intel Xeon)."]}